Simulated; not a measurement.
{"formula": "LaZrCu10", "space_group": "Pmmm", "property": "orbital make-up of the electronic states", "method": {"name": "r²SCAN, with Löwdin's projections of the states", "program": "our DFT code", "known_error": "In our tests on 61 crystals, our DFT code and VASP agreed within 0.05 eV on a centre and 1 point on a share nine times in ten, but another choice of orbitals often changes a share by 10 to 60% of itself, and typically moves a centre by 0.1 eV, or by 0.3 for an early metal's d and 0.7 for a metal's p."}, "notes": ["Our DFT code projects the states on free atoms' orbitals, made orthogonal by Löwdin's method, and our own script averages over energy, so counts and shares are approximate.", "A shell's centre is the mean energy of the middle 80% of its filled states, over all its element's atoms, and its marks are the means around their 10% and 90% points. Its count includes its share of the bonds, so a formally empty shell has one too.", "Energies are from the Fermi level, and states are counted down to −12 eV, or −17 for La 5d and Zr 4d. A shell may have gaps between its marks, so its centre is a mean and needn't be a level. Weight in a distant band can pull a mark far out, and the centre too.", "Densities of states are of both spins, and are converged to about 5%, except beside narrow peaks and in dips. Those at the Fermi level are averaged over about 0.1 eV, so beside a steep edge they take in its tail.", "The rest of the states lies in shells that aren't named, such as most elements' outer s, or in no orbital, as between the atoms. Most metals' empty p shells aren't projected on, so their neighbours' counts and shares take in part of that weight.", "The d shell of La is wide enough to take in part of the neighbours' states, so its weight in the filled states and at the Fermi level can be too high.", "The f shell of La is empty in the free atom, so its count is mixed in from other states, and its weight in the filled states and at the Fermi level depends much on the projection."], "structure": {"cell": {"a": 4.053, "b": 4.976, "c": 8.663}, "sites": [["La", "1a", 0, 0, 0], ["Zr", "1g", 0, 0.5, 0.5], ["Cu", "1d", 0.5, 0, 0.5], ["Cu", "1f", 0.5, 0.5, 0], ["Cu", "2q", 0, 0, 0.3434], ["Cu", "2r", 0, 0.5, 0.1809], ["Cu", "4v", 0.5, 0.2571, 0.2629]], "relaxed_in": "r²SCAN", "starting_structure": "a calculated one from the Alexandria database"}, "values": {"filled_shells": {"La 5d": {"electrons_per_atom": 2.5, "centre_eV": -2.83, "lower_mark_eV": -5.7, "upper_mark_eV": -0.3}, "La 4f": {"electrons_per_atom": 0.2, "centre_eV": -2.45, "lower_mark_eV": -4.5, "upper_mark_eV": -0.3}, "Zr 4d": {"electrons_per_atom": 3.1, "centre_eV": -2.36, "lower_mark_eV": -5.3, "upper_mark_eV": -0.2}, "Cu 3d": {"electrons_per_atom": 9.7, "centre_eV": -3.23, "lower_mark_eV": -4.5, "upper_mark_eV": -2.1}}, "states_at_the_fermi_level_per_eV_per_atom": 0.68, "mean_states_per_eV_per_atom_in_ranges_from_the_fermi_level": {"−1.5 to 0 eV": 0.43, "−0.3 to 0 eV": 0.59, "0 to 0.3 eV": 0.74, "0 to 1.5 eV": 0.53}, "shares_at_the_fermi_level_percent": {"Zr 4d": 28, "Cu 3d": 22, "La 5d": 15, "La 4f": 1, "the rest": 34}, "states_at_the_fermi_level_per_eV_per_atom_of_its_element": {"La 5d": 1.23, "La 4f": 0.11, "Zr 4d": 2.27, "Cu 3d": 0.18}}, "ground_state": {"method": "r²SCAN", "program": "our DFT code", "energy_above_hull_meV_per_atom": 44, "magnetic_order": "none"}, "notes_on_the_results": {"notes": ["Within 1.5 eV of the Fermi level the density of states, per eV and atom and averaged over about 0.1 eV, is highest (0.77) at +0.20 eV. Within 1.5 eV of the Fermi level it is lowest (0.32) at −1.00 eV."]}, "run_times": {"this_property": ["Our DFT code, r²SCAN single point with density of states (12 atoms, 252 k-points, 1,664-point k-mesh for the density of states): 51 s on 16 vCPUs (Intel Xeon)."]}}